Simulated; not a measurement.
{"formula": "La2SiO5", "space_group": "P2_1/c", "property": "a calculation that gave no result", "of": {"calculation": "a search for hops in a learned potential", "settings": {"ion": "La", "by": "interstitial"}}, "method": {"name": "a search for hops in a learned potential, for the crystal as relaxed in r²SCAN", "program": "UPET 0.3.1, and the DFT code"}, "notes": ["The remaining notes are on the crystal's structure and ground state.", "The gap in r²SCAN is typically 20 to 30% too narrow, by our tests."], "caution": "The crystal's structure or ground state is in some doubt; see the notes after the results.", "structure": {"cell": {"a": 9.307, "b": 7.591, "c": 7.023, "beta": 108.86}, "sites": [["La", "4e", 0.0106, 0.125, 0.233], ["La", "4e", 0.3895, 0.1566, 0.0947], ["Si", "4e", 0.299, 0.5755, 0.0421], ["O", "4e", 0.112, 0.1269, 0.9531], ["O", "4e", 0.1207, 0.6313, 0.9944], ["O", "4e", 0.2916, 0.0725, 0.3674], ["O", "4e", 0.3656, 0.0372, 0.7515], ["O", "4e", 0.4087, 0.7412, 0.0529]], "relaxed_in": "r²SCAN", "starting_structure": "a calculated one from the Materials Project"}, "ground_state": {"method": "r²SCAN", "program": "dft", "energy_above_hull_meV_per_atom": 0, "magnetic_order": "none"}, "notes_on_the_results": {"notes": ["No barrier is given for interstitial La, since the search in the learned potential failed to reach the saddle of a hop that may decide the barrier, and a second search, in PET-OMat, gave no sound path either. So DFT had no sound path to calculate. The search ran in the learned potential PET-MAD, in a supercell of 64 atoms that repeats every 9.7 Å, with the crystal's lattice held. The interstitial and its saddles were then relaxed again in a cell of 320 atoms (16.0 Å), whose energies are given. The potential has no notion of charge. The interstitial can rest in several forms. Form A is at (0.29, 0.88, 0.11), with 7 O at 2.36 to 2.74 Å and 2 Si at 2.87 to 3.01 Å. Form B, which is 0.08 eV higher, is a pair of La atoms 3.13 Å apart that share one La2 site. Energies are counted from the interstitial's lowest form. The interstitial's lowest hops are one from form A to form B, in which 3 atoms move together, by 4.81, 4.12 and 1.15 Å, with its saddle at 0.12 eV (2.17 in the smaller cell); one from form A to form B, in which 2 atoms move together, by 2.61 and 2.01 Å, at 1.06 eV; one from form A to form B, in which 3 atoms move together, by 3.57, 2.29 and 1.15 Å, at 1.10 eV; one from form B to form B, in which 3 atoms move together, by 2.66, 2.01 and 1.15 Å, at 1.11 eV; one from form A to form B, in which 2 atoms move together, by 5.13 and 2.01 Å, at 1.39 eV (2.74 in the smaller cell). Of 52 candidate hops, 17 were followed to a saddle, and 3 of those proved to be several hops in a row. As the potential relaxes them, without DFT, the hops that it followed to a saddle cross the crystal along [201] at 1.06 eV, which fails a check and may be far off. That figure doesn't count as a value. Halfway along, and roughly relaxed by the potential in the smaller cell, 2 hops whose saddles weren't reached lie at −0.18 eV (under the lowest form that was found) and 0.02 eV (though its saddle is probably over 0.11). The search broke down there, so that is no result. One of their bands had its highest image at 30.83 eV when given up, which is no result either. The search was then repeated with PET-OMat as the potential. As the potential relaxes them, without DFT, the hops that it followed to a saddle cross the crystal along b at 0.66 eV, which fails a check and may be far off. That figure doesn't count as a value. Halfway along, and roughly relaxed by the potential in the smaller cell, one hop whose saddle wasn't reached lies at 0.29 eV. The search broke down there, so that is no result. Its band had its highest image at 4.86 eV when given up, which is no result either. Every barrier, place, length and energy here, but the perfect crystal's, comes from structures that the learned potential relaxed and DFT didn't. Fixed settings of the search for hops, unless a run says otherwise: BFGS relaxes the defect's forms to 0.015 eV/Å or for 150 steps, whichever comes first. A band starts with 5 to 9 images between its ends, and has springs of 1 eV/Å² and the improved tangent. FIRE moves it to 0.3 eV/Å or for 25 steps, and then, with its top image climbing and looser limits for the others, to 0.04 eV/Å or for 80 steps. A band that passes a resting place is split there. A top image that hasn't settled is then moved on its own, by BFGS. A hop is given up if its ends relax to other places, if over 0.12 eV/Å is left on its top image, or if an atom jumps over 2.2 Å between images. In a larger cell BFGS relaxes each form and saddle to 0.01 eV/Å or for 110 steps, with a saddle kept from moving along its band. Any band still running 120 minutes into the search is stopped, and so is any relaxation at 180 minutes. Within one search, any second potential only recalculates the energies, with no atom moved, and its figures aren't given here.", "In hindsight, the atoms don't move in step in the hops whose moves are 4.81, 4.12 and 1.15 Å; and 5.13 and 2.01 Å, though they're said to move together. At the top of each path, at least one of them has under a third of the fastest one's pace, for the length of its move.", "The remaining notes are on the crystal's structure and ground state.", "Learned potentials relaxed some other structures of this formula and put them higher, and DFT didn't calculate them, so one may still be lower."]}, "run_times": {"this_calculation": ["The learned potential PET-MAD, relaxations and nudged elastic bands for an interstitial's hops (65 atoms, at least 17 paths, minima and saddles relaxed again with 321 atoms): 2.1 h on 16 vCPUs (AMD EPYC).", "The learned potential PET-OMat, relaxations and nudged elastic bands for an interstitial's hops (65 atoms, at least 34 paths, minima and saddles relaxed again with 321 atoms): 2.0 h on 16 vCPUs (Intel Xeon).", "Together these used 66 vCPU-hours."]}}